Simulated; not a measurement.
{"formula": "ZnBe2Cl6", "space_group": "C2/c", "property": "effective masses", "method": {"name": "r²SCAN without spin–orbit coupling or phonons, as the bare bands' conductivity masses, averaged over each edge's carriers at 300 K", "program": "The DFT code and BoltzTraP2 26.3.1", "known_error": "We have no test on bands as narrow as its holes', whose masses depend strongly on the functional, and whose real carriers often hop as small polarons, while in our tests the electrons' masses of 12 semiconductors were 8% off HSE06's."}, "notes": ["A carrier's mass is the harmonic mean over directions.", "The distance to the next band is the least at one k-point, among the states within 0.1 eV of the edge.", "Coordinates of k are in the reciprocal axes of the conventional cell.", "The remaining notes are on the crystal's structure and ground state.", "The gap of a halide in r²SCAN is typically 25 to 35% too narrow, by our tests."], "values": {"electron_mass_mₑ": 0.77, "electron_masses_by_direction_mₑ": {"at 6° from the normal to the bc plane": 0.53, "along b": 0.7, "at 6° from c": 1.7}, "electron_density_of_states_mass_mₑ": 0.8, "effective_density_of_conduction_states_at_300_K_per_cm3": 1.8e+19, "conduction_bottom_at": "Γ", "distance_to_the_next_conduction_band_eV": 0.84, "hole_mass_mₑ": 4.4, "hole_masses_by_direction_mₑ": {"at 9° from the normal to the bc plane": 2.0, "along b": 9.9, "at 9° from c": 12}, "hole_density_of_states_mass_mₑ": 10, "effective_density_of_valence_states_at_300_K_per_cm3": 7.9e+20, "valence_top_at": "near k = (0.61, 0.06, −0.19)", "distance_to_the_next_valence_band_eV": 0.0}, "structure": {"cell": {"a": 12.336, "b": 12.627, "c": 5.787, "beta": 114.39}, "sites": [["Zn", "4e", 0, 0.2137, 0.25], ["Be", "8f", 0.2205, 0.4226, 0.331], ["Cl", "8f", 0.1064, 0.1064, 0.587], ["Cl", "8f", 0.12, 0.3034, 0.109], ["Cl", "8f", 0.1791, 0.4367, 0.6348]], "relaxed_in": "r²SCAN", "starting_structure": "a calculated one from the Alexandria database"}, "ground_state": {"method": "r²SCAN", "program": "dft", "energy_above_hull_meV_per_atom": 15, "magnetic_order": "none"}, "run_times": {"this_property": ["r²SCAN single point with band energies, 5 runs (18 atoms, 24 k-points): from 7 s (bands at 46 k-points) to 30 s (bands at 289 k-points) on 16 vCPUs, summing to 1.8 min.", "r²SCAN single point with band energies (18 atoms, 24 k-points, bands at 1 k-point): 18 s on 4 vCPUs (Intel Xeon).", "BoltzTraP2, band interpolation and Boltzmann transport (18 atoms, 9 bands, 557 irreducible k-points): 5 s on 4 vCPUs (AMD EPYC).", "Together these used 30 vCPU-minutes."]}}